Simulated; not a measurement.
{"formula": "V2Co12P7", "space_group": "P-6", "property": "electric field gradients and quadrupole couplings", "method": {"name": "r²SCAN", "program": "dft", "known_error": "In our tests on 74 crystals, none a known magnet or with a U, 83 quadrupole couplings lay typically 10% from the measured ones, but small ones can be far off, and in four salts with nearly degenerate d orbitals Fe's Mössbauer splittings were mostly 1.6 to 3 times too large."}, "notes": ["The gradients are for atoms at rest. Vzz is the tensor's principal value of largest size. A coupling is the size of eQVzz/h, for the isotope's tabulated quadrupole moment Q (Stone, IAEA, INDC(NDS)-0833, 2021). A site's number counts its element's sites in the structure's order.", "The gradients are those of the magnetic state, whose order, uneven filling of the orbitals or slight distortion can give a site a gradient or an asymmetry that the structure's symmetry forbids. Where it makes a site's atoms differ, the largest is given. An NQR line leaves out the hyperfine field of that order, which would split it.", "The remaining notes are on the crystal's structure and ground state.", "r²SCAN puts the magnetic metals Cr, Fe and Co too low in energy beside many of their compounds, so one that has been made can seem unstable, most of all where that element is among its competing phases.", "r²SCAN can give a metal moments that are too large, or that the real one lacks, and can choose the wrong order."], "caution": "Some of these results are doubtful; see the notes after them.", "structure": {"cell": {"a": 8.757, "c": 3.493}, "sites": [["V", "1a", 0, 0, 0], ["V", "1d", "1/3", "2/3", 0.5], ["Co", "3j", 0.0956, 0.3951, 0], ["Co", "3j", 0.3892, 0.2171, 0], ["Co", "3k", 0.0549, 0.7711, 0.5], ["Co", "3k", 0.541, 0.1172, 0.5], ["P", "1e", "2/3", "1/3", 0], ["P", "3j", 0.0902, 0.6338, 0], ["P", "3k", 0.2504, 0.0447, 0.5]], "relaxed_in": "r²SCAN", "starting_structure": "a guess, made by putting other elements into another crystal's structure, and relaxing or resizing it with learned potentials"}, "values": {"sites": {"V1": {"Vzz_1e21_V_per_m2": -0.87, "asymmetry": 0.0, "Vzz_axis": "along c", "isotope": "51V", "quadrupole_coupling_size_MHz": 1.09, "highest_NQR_line_MHz": 0.233}, "V2": {"Vzz_1e21_V_per_m2": -0.99, "asymmetry": 0.0, "Vzz_axis": "along c", "isotope": "51V", "quadrupole_coupling_size_MHz": 1.24, "highest_NQR_line_MHz": 0.267}, "Co1": {"Vzz_1e21_V_per_m2": -2.0, "asymmetry": 0.06, "isotope": "59Co", "quadrupole_coupling_size_MHz": 20.3, "highest_NQR_line_MHz": 4.35}, "Co2": {"Vzz_1e21_V_per_m2": -2.58, "asymmetry": 0.6, "isotope": "59Co", "quadrupole_coupling_size_MHz": 26.2, "highest_NQR_line_MHz": 5.4}, "Co3": {"Vzz_1e21_V_per_m2": -1.5, "asymmetry": 0.69, "isotope": "59Co", "quadrupole_coupling_size_MHz": 15.2, "highest_NQR_line_MHz": 3.1}, "Co4": {"Vzz_1e21_V_per_m2": -6.03, "asymmetry": 0.99, "isotope": "59Co", "quadrupole_coupling_size_MHz": 61.2, "highest_NQR_line_MHz": 11.7}, "P1": {"Vzz_1e21_V_per_m2": 4.18, "asymmetry": 0.0}, "P2": {"Vzz_1e21_V_per_m2": -2.69, "asymmetry": 0.34}, "P3": {"Vzz_1e21_V_per_m2": -1.98, "asymmetry": 0.8}}}, "ground_state": {"method": "r²SCAN", "program": "dft", "energy_above_hull_meV_per_atom": 19, "magnetic_order": "ferromagnetic"}, "notes_on_the_results": {"notes": ["By Löwdin's projections, V1's d orbitals hold 4.00 electrons, and dxy + dx²−y² − (dxz + dyz)/2 − dz² is −0.05, with z along the axis of Vzz; V2's d orbitals hold 3.98 electrons, and dxy + dx²−y² − (dxz + dyz)/2 − dz² is −0.05, with z along the axis of Vzz. These counts move charge from anions to cations, so they compare only between sites with like neighbours, and to about 0.03 electron. A positive imbalance makes Vzz more positive, but uneven p orbitals, which aren't counted, often outweigh it.", "At Co1, Co2, Co3, Co4, P1, P2 and P3, a coarser mesh of k-points may change the gradient by up to a quarter, or by 0.04 × 10²¹ V/m² where it is small.", "Where the asymmetry is near 1, Vzz's sign and axis say little."]}, "run_times": {"this_property": ["r²SCAN single point with electric field gradients, 2 runs (21 atoms, spin-polarised): 5.8 min (1,152 k-points) and 5.8 min (504 k-points) on 16 vCPUs (Intel Xeon).", "r²SCAN single point (21 atoms, 504 k-points, spin-polarised): 4.7 min on 16 vCPUs (Intel Xeon).", "Together these used 4.3 vCPU-hours."]}}